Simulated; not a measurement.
{"formula": "VRhPt2", "space_group": "Ama2", "property": "relaxed structure and formation energy", "method": {"name": "r²SCAN", "program": "dft", "known_error": "On magnetic metals in our tests, it missed measured formation enthalpies by 0.08 eV per atom and volumes by 2% on average. Its competing phases and elements may have used any of our builds. Put on one zero, their energies agreed within 0.13 meV per atom in nine of ten, but about one magnetic run in fifty ended in another state."}, "notes": ["A learned potential took the relaxation's first steps, and DFT finished it. No distortion of lower symmetry was looked for, except any that an order of spins or orbitals brings, so the crystal may be unstable against one.", "The values with spin–orbit coupling rest on a further run, with no atom moved and the spins started along c. All the others leave it out.", "The hull is built from a list of measured and predicted phases of these elements, in the same method. Most of those were relaxed by a learned potential and then loosely by DFT, which in a few left the potential's cell as it was.", "In our tests the cohesive energies of 22 transition metals missed by 0.4 eV per atom on average, and a compound carries its elements' errors in proportion.", "The states at the Fermi level are averaged over about 0.1 eV.", "A label such as Pt1 counts that element's sites, in the structure's order.", "The formation energy is relative to bcc V, fcc Rh and fcc Pt.", "Our list of phases has no other structure of this formula, so none was compared.", "r²SCAN can give a metal moments that are too large, or that the real one lacks, and can choose the wrong order."], "values": {"formation_energy_eV_per_atom": -0.482, "energy_above_hull_meV_per_atom": 14, "cohesive_energy_eV_per_atom": 5.85, "band_gap_eV": 0.0, "states_at_fermi_level_per_eV_per_atom": 0.76, "unenhanced_sommerfeld_coefficient_mJ_per_K2_per_mol_of_atoms": 1.79, "density_g_per_cm3": 15.81, "volume_Å3_per_atom": 14.29, "magnetic_order": "ferrimagnetic", "kind_of_order_is_decided_in_this_method": true, "net_moment_μB_per_formula_unit": 0.16, "formation_energy_with_spin_orbit_eV_per_atom": -0.475, "band_gap_with_spin_orbit_eV": 0.0, "states_at_fermi_level_with_spin_orbit_per_eV_per_atom": 0.79, "dimensions_of_bonding": 3, "is_polar": true, "nearest_neighbours_Å": {"Pt–Pt": 2.68, "V–Rh": 2.68}, "neighbours": {"V": "4 Rh (1 at 2.68, 2 at 2.69 and 1 at 2.79 Å) and 8 Pt at 2.69 to 2.79 Å [anticuboctahedron]", "Rh": "4 V (1 at 2.68, 2 at 2.69 and 1 at 2.79 Å), 2 Rh at 2.69 Å and 6 Pt at 2.71 to 2.79 Å [anticuboctahedron]", "Pt1": "4 Pt (1 at 2.68, 2 at 2.73 and 1 at 2.79 Å), 4 V (1 at 2.71, 2 at 2.72 and 1 at 2.79 Å) and 4 Rh (2 at 2.71, 1 at 2.73 and 1 at 2.74 Å) [anticuboctahedron]", "Pt2": "6 Pt (1 at 2.68, 4 at 2.73 and 1 at 2.79 Å), 4 V (2 at 2.69, 1 at 2.73 and 1 at 2.74 Å) and 2 Rh at 2.71 and 2.79 Å [anticuboctahedron]"}, "shortest_distances_of_other_pairs_Å": {"V–V": 3.8}, "lowest_mixture_of_other_formulas": [{"formula": "VPt3", "space_group": "Pm-3m", "share_of_atoms": 0.6, "formation_energy_eV_per_atom": -0.524, "structure_is_from": "the Materials Project"}, {"formula": "V2Rh5Pt", "space_group": "Amm2", "share_of_atoms": 0.4, "formation_energy_eV_per_atom": -0.453, "structure_is_from": "OQMD"}], "energy_above_that_mixture_meV_per_atom": 14}, "structure": {"cell": {"a": 4.396, "b": 9.459, "c": 5.497}, "sites": [["V", "4b", 0.25, 0.1636, 0], ["Rh", "4b", 0.25, 0.418, 0.2559], ["Pt", "4b", 0.25, 0.1679, 0.5073], ["Pt", "4b", 0.25, 0.414, 0.749]], "relaxed_in": "r²SCAN", "before_relaxation": {"source": "a calculated one from the Open Quantum Materials Database", "space_group": "Ama2", "cell": {"a": 4.386, "b": 9.497, "c": 5.504}, "sites": [["V", "4b", 0.25, 0.165, 0], ["Rh", "4b", 0.25, 0.4183, 0.2554], ["Pt", "4b", 0.25, 0.1685, 0.5076], ["Pt", "4b", 0.25, 0.4139, 0.747]]}}, "run_times": {"relaxation_and_ground_state": ["The learned potential PET-OMat, first guess at the structure, which DFT may not use (8 atoms): 7 s on 4 vCPUs (Intel Xeon).", "r²SCAN single point (8 atoms, 96 k-points, spin-polarised): 65 s on 4 vCPUs (Intel Xeon).", "r²SCAN relaxation, 2 runs (8 atoms, 336 k-points, spin-polarised, 5 steps): 14 to 21 s each on 16 vCPUs (AMD EPYC).", "r²SCAN single point, 8 runs (8 atoms, light settings): from 14 s (288 k-points) to 48 s (288 k-points, spin-polarised) on 4 vCPUs (Intel Xeon), summing to 4.5 min.", "r²SCAN single point, 10 runs (spin-polarised): from 11 s to 38 s (both of those: 16 atoms, 144 k-points, light settings) on 16 vCPUs, summing to 3.5 min.", "r²SCAN single point with band energies (8 atoms, 768 k-points, bands at 317 k-points, spin-polarised): 38 s on 16 vCPUs (AMD EPYC).", "r²SCAN single point with density of states (8 atoms, 189 k-points, 1,512-point k-mesh for the density of states, spin-polarised): 24 s on 16 vCPUs (Intel Xeon).", "r²SCAN+SOC single point with density of states (8 atoms, 189 k-points, 1,512-point k-mesh for the density of states): 56 s on 16 vCPUs (AMD EPYC).", "Together these used 2.0 vCPU-hours."]}}